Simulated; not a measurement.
{"formula": "LaZrTaIr2", "space_group": "I-4m2", "property": "relaxed structure and formation energy", "method": {"name": "r²SCAN", "program": "dft", "known_error": "On alloys and other crystals with few anions or none in our tests, it missed measured formation enthalpies by 0.05 eV per atom and volumes by 1.5% on average. Its competing phases and elements may have used any of our builds. Put on one zero, their energies agreed within 0.13 meV per atom in nine of ten, but about one magnetic run in fifty ended in another state."}, "notes": ["A learned potential took the relaxation's first steps, and DFT finished it. No distortion of lower symmetry was looked for, except any that an order of spins or orbitals brings, so the crystal may be unstable against one.", "The values with spin–orbit coupling rest on a further run, with no atom moved. All the others leave it out.", "The hull is built from a list of measured and predicted phases of these elements, in the same method. Most of those were relaxed by a learned potential and then loosely by DFT, which in a few left the potential's cell as it was.", "In our tests the cohesive energies of 22 transition metals missed by 0.4 eV per atom on average, and a compound carries its elements' errors in proportion.", "The states at the Fermi level are averaged over about 0.1 eV.", "Our list of phases has no other structure of this formula, so none was compared."], "values": {"formation_energy_eV_per_atom": -0.775, "energy_above_hull_meV_per_atom": 7, "cohesive_energy_eV_per_atom": 7.14, "band_gap_eV": 0.0, "states_at_fermi_level_per_eV_per_atom": 0.55, "unenhanced_sommerfeld_coefficient_mJ_per_K2_per_mol_of_atoms": 1.29, "density_g_per_cm3": 12.05, "volume_Å3_per_atom": 21.92, "magnetic_order": "none", "formation_energy_with_spin_orbit_eV_per_atom": -0.779, "band_gap_with_spin_orbit_eV": 0.0, "states_at_fermi_level_with_spin_orbit_per_eV_per_atom": 0.56, "dimensions_of_bonding": 3, "is_polar": false, "nearest_neighbours_Å": {"Ta–Ir": 2.63, "Zr–Ir": 2.63, "La–Ir": 3.47}, "neighbours": {"La": "8 Ir at 3.47 Å, 4 Zr at 3.51 Å and 4 Ta at 3.51 Å", "Zr": "4 Ir at 2.63 Å, 4 Ta at 3.20 Å and 4 La at 3.51 Å [distorted cuboctahedron]", "Ta": "4 Ir at 2.63 Å, 4 Zr at 3.20 Å and 4 La at 3.51 Å [distorted cuboctahedron]", "Ir": "2 Zr at 2.63 Å, 2 Ta at 2.63 Å, 1 Ir at 2.67 Å and 4 La at 3.47 Å"}, "lowest_mixture_of_other_formulas": [{"formula": "ZrIr", "space_group": "Cmcm", "share_of_atoms": 0.4, "formation_energy_eV_per_atom": -0.972, "structure_is_from": "the Materials Project"}, {"formula": "Ta3Ir", "space_group": "Pm-3n", "share_of_atoms": 0.267, "formation_energy_eV_per_atom": -0.542, "structure_is_by_analogy": true}, {"formula": "La5Ir3", "space_group": "P4/ncc", "share_of_atoms": 0.178, "formation_energy_eV_per_atom": -0.729, "structure_is_from": "the Materials Project"}, {"formula": "La4Ir3", "space_group": "I-43d", "share_of_atoms": 0.156, "formation_energy_eV_per_atom": -0.76, "structure_is_by_analogy": true}], "energy_above_that_mixture_meV_per_atom": 7}, "structure": {"cell": {"a": 4.524, "c": 10.712}, "sites": [["La", "2a", 0, 0, 0], ["Zr", "2c", 0, 0.5, 0.25], ["Ta", "2d", 0, 0.5, 0.75], ["Ir", "4e", 0, 0, 0.3756]], "relaxed_in": "r²SCAN", "before_relaxation": {"source": "a calculated one from the Alexandria database", "space_group": "I-4m2", "cell": {"a": 4.536, "c": 10.783}, "sites": [["La", "2a", 0, 0, 0], ["Zr", "2c", 0, 0.5, 0.25], ["Ta", "2d", 0, 0.5, 0.75], ["Ir", "4e", 0, 0, 0.3761]]}}, "notes_on_the_results": {"notes": ["The formation energy is relative to double hcp La, ω-Zr (lower in r²SCAN than its usual form), bcc Ta and fcc Ir.", "No lower state came from starting with parallel or opposed spins."]}, "run_times": {"relaxation_and_ground_state": ["The learned potential PET-MAD, first guess at the structure, which DFT may not use (5 atoms): 10 s on 4 vCPUs (AMD EPYC).", "r²SCAN single point, 8 runs: from 7 s (5 atoms, 288 k-points, light settings) to 37 s (10 atoms, 144 k-points, spin-polarised, light settings) on 4 vCPUs (AMD EPYC), summing to 2.2 min.", "r²SCAN single point (10 atoms, 144 k-points, spin-polarised, light settings): 18 s on 16 vCPUs (AMD EPYC).", "r²SCAN relaxation (5 atoms, 400 k-points, 5 steps): 18 s on 4 vCPUs (AMD EPYC).", "r²SCAN relaxation (5 atoms, 864 k-points, 5 steps): 12 s on 16 vCPUs (AMD EPYC).", "r²SCAN single point with band energies (5 atoms, 400 k-points, bands at 184 k-points): 18 s on 4 vCPUs (AMD EPYC).", "r²SCAN single point with density of states (5 atoms, 243 k-points, 1,944-point k-mesh for the density of states): 16 s on 4 vCPUs (AMD EPYC).", "r²SCAN+SOC single point with density of states (5 atoms, 243 k-points, 1,944-point k-mesh for the density of states): 16 s on 16 vCPUs (AMD EPYC).", "Together these used 25 vCPU-minutes."]}}